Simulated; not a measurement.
{"formula": "La2Au3Sb", "space_group": "Fmmm", "property": "orbital make-up of the electronic states", "method": {"name": "r²SCAN, with Löwdin's projections of the states", "program": "our DFT code", "known_error": "In our tests on 61 crystals, our DFT code and VASP agreed within 0.05 eV on a centre and 1 point on a share nine times in ten, but another choice of orbitals often changes a share by 10 to 60% of itself, and typically moves a centre by 0.1 eV, or by 0.3 for an early metal's d and 0.7 for a metal's p."}, "notes": ["Our DFT code projects the states on free atoms' orbitals, made orthogonal by Löwdin's method, and our own script averages over energy, so counts and shares are approximate.", "A shell's centre is the mean energy of the middle 80% of its filled states, over all its element's atoms, and its marks are the means around their 10% and 90% points. Its count includes its share of the bonds, so a formally empty shell has one too.", "Energies are from the Fermi level, and states are counted down to −12 eV, or −17 for La 5d, Sb 5s and Sb 5p. A shell may have gaps between its marks, so its centre is a mean and needn't be a level. Weight in a distant band can pull a mark far out, and the centre too.", "Densities of states are of both spins, and are converged to about 5%, except beside narrow peaks and in dips. Those at the Fermi level are averaged over about 0.1 eV, so beside a steep edge they take in its tail.", "The rest of the states lies in shells that aren't named, such as most elements' outer s, or in no orbital, as between the atoms. Most metals' empty p shells aren't projected on, so their neighbours' counts and shares take in part of that weight.", "The d shell of La is wide enough to take in part of the neighbours' states, so its weight in the filled states and at the Fermi level can be too high.", "The f shell of La is empty in the free atom, so its count is mixed in from other states, and its weight in the filled states and at the Fermi level depends much on the projection.", "These states are calculated without spin–orbit coupling, which would split Au 5d and Sb 5p."], "caution": "The crystal's structure or ground state is in some doubt; see the notes after the results.", "structure": {"cell": {"a": 7.707, "b": 9.605, "c": 16.47}, "sites": [["La", "8f", 0.25, 0.25, 0.25], ["La", "8g", 0.2345, 0, 0], ["Au", "8i", 0, 0, 0.1657], ["Au", "16m", 0, 0.2489, 0.0832], ["Sb", "8i", 0, 0, 0.3351]], "relaxed_in": "r²SCAN", "starting_structure": "a calculated one from the Alexandria database"}, "values": {"filled_shells": {"La 5d": {"electrons_per_atom": 2.1, "centre_eV": -2.76, "lower_mark_eV": -6.5, "upper_mark_eV": -0.3}, "La 4f": {"electrons_per_atom": 0.2, "centre_eV": -2.06, "lower_mark_eV": -5.4, "upper_mark_eV": -0.2}, "Au 5d": {"electrons_per_atom": 9.6, "centre_eV": -4.74, "lower_mark_eV": -5.9, "upper_mark_eV": -3.4}, "Sb 5s": {"electrons_per_atom": 1.6, "centre_eV": -9.79, "lower_mark_eV": -10.4, "upper_mark_eV": -4.4}, "Sb 5p": {"electrons_per_atom": 3.8, "centre_eV": -2.96, "lower_mark_eV": -5.9, "upper_mark_eV": -1.0}}, "states_at_the_fermi_level_per_eV_per_atom": 0.37, "mean_states_per_eV_per_atom_in_ranges_from_the_fermi_level": {"−1.5 to 0 eV": 0.43, "−0.3 to 0 eV": 0.55, "0 to 0.3 eV": 0.37, "0 to 1.5 eV": 0.66}, "shares_at_the_fermi_level_percent": {"La 5d": 51, "La 4f": 8, "Sb 5p": 7, "Au 5d": 5, "Sb 5s": 1, "the rest": 29}, "states_at_the_fermi_level_per_eV_per_atom_of_its_element": {"La 5d": 0.56, "La 4f": 0.084, "Au 5d": 0.038, "Sb 5s": 0.013, "Sb 5p": 0.15}}, "ground_state": {"method": "r²SCAN", "program": "our DFT code", "energy_above_hull_meV_per_atom": 36, "magnetic_order": "none"}, "notes_on_the_results": {"notes": ["Within 1.5 eV of the Fermi level the density of states, per eV and atom and averaged over about 0.1 eV, is highest (1.31) at the upper end of that range. Within 1.5 eV of the Fermi level it is lowest (0.25) at −1.00 eV.", "The remaining notes are on the crystal's structure and ground state.", "Learned potentials relaxed some other structures of this formula and put them higher, and DFT didn't calculate them, so one may still be lower."]}, "run_times": {"this_property": ["Our DFT code, r²SCAN single point with density of states (12 atoms, 7×7×7 k-mesh, 12×12×12 k-mesh for the density of states): 70 s on 16 vCPUs (AMD EPYC)."]}}